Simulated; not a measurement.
{"formula": "Gd2GeO4(CO3)", "space_group": "P-1", "property": "electric field gradients and quadrupole couplings", "method": {"name": "r²SCAN", "program": "dft", "known_error": "In our tests on 74 crystals, none a known magnet or with a U, 83 quadrupole couplings lay typically 10% from the measured ones, but small ones can be far off, and in four salts with nearly degenerate d orbitals Fe's Mössbauer splittings were mostly 1.6 to 3 times too large."}, "notes": ["The gradients are for atoms at rest. Vzz is the tensor's principal value of largest size. A coupling is the size of eQVzz/h, for the isotope's tabulated quadrupole moment Q (Stone, IAEA, INDC(NDS)-0833, 2021). A site's number counts its element's sites in the structure's order.", "Spin–orbit coupling is left out, which can move the gradients at and beside Gd. In our tests it moved some heavy elements' by next to nothing, and Bi's in Bi₂Se₃ by over half.", "The gradient at Gd1 and Gd2 is less sure than the known error says: in our tests on three metals, Gd's was 0.4 to 1.6 times the measured one.", "The gradients are those of the magnetic state, whose order, uneven filling of the orbitals or slight distortion can give a site a gradient or an asymmetry that the structure's symmetry forbids. Where it makes a site's atoms differ, the largest is given. An NQR line leaves out the hyperfine field of that order, which would split it.", "The remaining notes are on the crystal's structure and ground state.", "The gap in r²SCAN is typically 20 to 30% too narrow, by our tests.", "r²SCAN can choose the wrong magnetic order, or give one to a crystal that really has none."], "caution": "Some of these results are doubtful; see the notes after them.", "structure": {"cell": {"a": 6.635, "b": 6.755, "c": 6.827, "alpha": 96.85, "beta": 116.13, "gamma": 92.39}, "sites": [["Gd", "2i", 0.2432, 0.3304, 0.3143], ["Gd", "2i", 0.2508, 0.0877, 0.7984], ["Ge", "2i", 0.2388, 0.8398, 0.2576], ["C", "2i", 0.3059, 0.5896, 0.7696], ["O", "2i", 0.0326, 0.2524, 0.9447], ["O", "2i", 0.1612, 0.7142, 0.7551], ["O", "2i", 0.1626, 0.0244, 0.4156], ["O", "2i", 0.2356, 0.4064, 0.6692], ["O", "2i", 0.3783, 0.6613, 0.4144], ["O", "2i", 0.3929, 0.9788, 0.1595], ["O", "2i", 0.4823, 0.3549, 0.1222]], "relaxed_in": "r²SCAN", "starting_structure": "a guess, made by putting other elements into another crystal's structure, and relaxing or resizing it with learned potentials"}, "values": {"sites": {"Gd1": {"Vzz_1e21_V_per_m2": 20.9, "asymmetry": 0.54, "isotope": "155Gd", "quadrupole_coupling_size_MHz": 640, "highest_NQR_line_MHz": 335}, "Gd2": {"Vzz_1e21_V_per_m2": -11.2, "asymmetry": 0.82, "isotope": "155Gd", "quadrupole_coupling_size_MHz": 344, "highest_NQR_line_MHz": 190}, "Ge": {"Vzz_1e21_V_per_m2": 5.57, "asymmetry": 0.39, "isotope": "73Ge", "quadrupole_coupling_size_MHz": 26.4, "highest_NQR_line_MHz": 4.34}, "C": {"Vzz_1e21_V_per_m2": 3.05, "asymmetry": 0.11}, "O1": {"Vzz_1e21_V_per_m2": 8.04, "asymmetry": 0.13, "Vzz_axis": "towards a neighbouring Ge", "isotope": "17O", "quadrupole_coupling_size_MHz": 4.98, "highest_NQR_line_MHz": 1.49}, "O2": {"Vzz_1e21_V_per_m2": 12.0, "asymmetry": 0.89, "Vzz_axis": "towards a neighbouring C", "isotope": "17O", "quadrupole_coupling_size_MHz": 7.42, "highest_NQR_line_MHz": 2.0}, "O3": {"Vzz_1e21_V_per_m2": 6.55, "asymmetry": 0.09, "Vzz_axis": "towards a neighbouring Ge", "isotope": "17O", "quadrupole_coupling_size_MHz": 4.05, "highest_NQR_line_MHz": 1.21}, "O4": {"Vzz_1e21_V_per_m2": 13.0, "asymmetry": 0.95, "Vzz_axis": "towards a neighbouring C", "isotope": "17O", "quadrupole_coupling_size_MHz": 8.04, "highest_NQR_line_MHz": 2.14}, "O5": {"Vzz_1e21_V_per_m2": 9.36, "asymmetry": 0.38, "Vzz_axis": "towards a neighbouring Ge", "isotope": "17O", "quadrupole_coupling_size_MHz": 5.79, "highest_NQR_line_MHz": 1.69}, "O6": {"Vzz_1e21_V_per_m2": 8.73, "asymmetry": 0.27, "Vzz_axis": "towards a neighbouring Ge", "isotope": "17O", "quadrupole_coupling_size_MHz": 5.4, "highest_NQR_line_MHz": 1.6}, "O7": {"Vzz_1e21_V_per_m2": 12.4, "asymmetry": 0.97, "Vzz_axis": "towards a neighbouring C", "isotope": "17O", "quadrupole_coupling_size_MHz": 7.7, "highest_NQR_line_MHz": 2.05}}}, "ground_state": {"method": "r²SCAN", "program": "dft", "energy_above_hull_meV_per_atom": 0, "magnetic_order": "antiferromagnetic"}, "notes_on_the_results": {"notes": ["By Löwdin's projections, O2's p orbital along the axis of Vzz holds 1.42 electrons, and the two across it 1.72 each on average; O4's p orbital along the axis of Vzz holds 1.41 electrons, and the two across it 1.73 each on average; O7's p orbital along the axis of Vzz holds 1.42 electrons, and the two across it 1.72 each on average. These counts move charge from anions to cations, so they compare only between sites with like neighbours, and to about 0.03 electron. In our tests such counts followed large changes of a gradient, but not always those of about 10%.", "Where the asymmetry is near 1, Vzz's sign and axis say little."]}, "run_times": {"this_property": ["r²SCAN single point with electric field gradients (22 atoms, 168 k-points, spin-polarised): 96 s on 16 vCPUs (AMD EPYC).", "r²SCAN single point (22 atoms, 168 k-points, spin-polarised): 92 s on 16 vCPUs (AMD EPYC).", "Together these used 50 vCPU-minutes."]}}